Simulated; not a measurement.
{"formula": "Fe3O4", "space_group": "Fd-3m", "property": "the elastic constants, and the bulk, shear and Young's moduli", "method": {"name": "small strains, starting from the crystal as relaxed in rev-vdW-DF2", "program": "VASP 6.6.1", "run_in": "rev-vdW-DF2", "as_run": ["VASP strained the relaxed crystal, in rev-vdW-DF2."], "in_general": "The cell is strained slightly along each independent direction, its atoms are relaxed, and the elastic constants are read from the stresses, in the ground state's own method and magnetic order. The moduli are Hill's means for a dense polycrystal at 0 K. They say how a perfect crystal gives at first, and nothing of when it yields or breaks. Our DFT code, VASP or ABINIT gives the forces and stresses, and our own scripts fit the constants to them. Outside our DFT code they also relax the atoms, and they correct VASP's stress for its cutoff.", "caveats": ["The ground state's runs didn't search the filling of the open d or f shell, so a state of lower energy, perhaps with a gap, may have been missed."]}, "notes": ["VASP strained the relaxed crystal, in rev-vdW-DF2."], "values": {"bulk_modulus_in_GPa": null, "shear_modulus_in_GPa": null, "Young's_modulus_in_GPa": null}, "structure": {"origin_choice": 2, "cell": {"a": 8.33}, "sites": [["Fe", "8a", 0.125, 0.125, 0.125], ["Fe", "16d", 0.5, 0.5, 0.5], ["O", "32e", 0.2545, 0.2545, 0.2545]], "relaxed_in": "rev-vdW-DF2", "starting_structure": "a measured one from the Crystallography Open Database"}, "notes_on_the_results": {"notes": ["Stiffness: no result. A strained cell's calculation didn't finish."]}, "run_times": {"this_calculation": ["The learned potential PET-OMat, finite-difference Hessian to precondition DFT's relaxation, 2 runs (14 atoms): 11 to 12 s each on 4 vCPUs (AMD EPYC).", "VASP, rev-vdW-DF2 relaxation in a fixed cell for the elastic constants (14 atoms, 10×10×10 k-mesh, spin-polarised, 7 steps): 86 min on 16 vCPUs (AMD EPYC).", "VASP, rev-vdW-DF2 relaxation in a fixed cell for the elastic constants, unfinished (14 atoms, 10×10×10 k-mesh, spin-polarised): 6.0 h on 16 vCPUs (AMD EPYC).", "Together these used 119 vCPU-hours."]}}